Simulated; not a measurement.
{"formula": "RbVO(P2O7)", "space_group": "P2_1/c", "property": "point defect", "of": {"defect": "interstitial H"}, "method": {"name": "r²SCAN supercell at one k-point, searched from several starting structures in PBEsol, corrected for its size, and set against HSE06's band edges", "program": "VASP 6.6.1, with our DFT code for the band edges and the permittivity, and pydefect 0.10.1 for the correction"}, "notes": ["Charges from +1 to −1 were calculated, in a supercell of 96 atoms whose images lie 9.4 Å apart. There, at one mean-value k-point, away from Γ, VASP relaxed ten defect structures with PBEsol, and then, with r²SCAN, the best at each charge that the defect held. A relaxation stops, often at its first step in the second functional, once it is predicted to gain under 4 meV more in the first or 8 meV in the second, and that gain is counted. One that runs out of steps may have up to 50 meV left. The size correction (after Kumagai and Oba) uses a static permittivity of 5.5 to 11.6 by axis.", "Only its likeliest places were calculated, so a lower one may have been missed. Only the nearest neighbours are listed, so longer bonds may be left out.", "The remaining notes are on the crystal's structure and ground state.", "In our tests on thirteen oxides of pentavalent V, the gap in r²SCAN was from 13% narrower than the measured one to 30% wider, and more often wider."], "caution": "Some of these results are doubtful; see the notes after them.", "values": {"stable_charges": null, "transition_levels": null, "formation_energy_with_fermi_level_at_valence_band_top_eV": null, "formation_energy_with_fermi_level_in_mid_gap_eV": null}, "structure": {"cell": {"a": 4.694, "b": 9.078, "c": 16.617, "beta": 91.62}, "sites": [["Rb", "4e", 0.1487, 0.1654, 0.4187], ["V", "4e", 0.1033, 0.0851, 0.1656], ["P", "4e", 0.3515, 0.0879, 0.7416], ["P", "4e", 0.4077, 0.7043, 0.9002], ["O", "4e", 0.0356, 0.0229, 0.8981], ["O", "4e", 0.0958, -0.0185, 0.7415], ["O", "4e", 0.1615, 0.739, 0.3459], ["O", "4e", 0.2846, 0.253, 0.2554], ["O", "4e", 0.3501, 0.1825, 0.0922], ["O", "4e", 0.3201, 0.6427, 0.9781], ["O", "4e", 0.4141, 0.5335, 0.7003], ["O", "4e", 0.4647, 0.0686, 0.6516]], "relaxed_in": "r²SCAN", "starting_structure": "a measured one from the Crystallography Open Database"}, "ground_state": {"method": "r²SCAN", "program": "our DFT code", "energy_above_hull_meV_per_atom": 0, "magnetic_order": "none"}, "notes_on_the_results": {"notes": ["The band edges are HSE06's, by our DFT code, 3.5 eV apart. Aligned by the mean electrostatic potential, HSE06's valence-band top lies 0.79 eV below r²SCAN's, and its conduction-band bottom 0.54 eV above r²SCAN's, whose gap is 2.16 eV with the supercell's settings. Unless it is said below, a deep level stays put while those edges move, so its depth changes by that edge's shift.", "The defect's levels aren't settled, since at a charge of 0 and −1 a run didn't finish or didn't settle.", "The study goes on without counting those runs of the defect, so none of the numbers below is settled. That leaves no calculated state at a charge of 0 and −1, though one there may be stable. It may lie far lower, so any formation energy below may be far too high, and any charge beyond those that were calculated is a guess. As the Fermi level rises through the gap, the defect's charge goes from +1 to 0. (+1/0) isn't settled: at a charge of 0, a state that holds its electron may be missing. It isn't known whether the defect can turn negative.", "At a charge of +1, it has 1 O at 1.00 Å.", "Formation energy, not settled: −0.09 eV with the Fermi level in mid-gap (−1.83 eV at the valence-band top and 1.41 eV or less at the conduction-band bottom), under the conditions of growth that favour the defect most, with a chemical potential, counted from the element at 0 K, of −0.94 eV for H, in equilibrium with solid VO(PO₄) from the Materials Project, solid RbH₂PO₄ from the Materials Project and solid RbVP₂O₇ from the Materials Project. Steam and other gaseous compounds are counted only as solids at 0 K, so in a crystal that hydrogen reduces easily the true energy is higher. Where the energy is below zero, the defect would form until it had moved the Fermi level. From H₂ gas at 1000 K and 1 bar, whatever else that would form, H⁺ costs −2.07 eV with the Fermi level at the valence-band top.", "At a charge of 0 and −1 at least one starting structure didn't settle, or rearranged the whole cell, and is left out. Not every starting structure settled in the search for a distortion that traps an electron at a charge of +1, so a lower state at a charge of 0 may have been missed.", "These further numbers aren't settled. At a charge of 0 the search for a trapped electron found one that is bound by 1.68 eV, but its level reached the gap's other edge, where this method can't follow it. The distortion that traps the electron costs 0.69 eV, so that its light would peak at 1.12 eV. With a calculated band mass of 8 free-electron masses, a hydrogen-like model would bind the electron at a charge of 0 by roughly 1.7 eV, though it doesn't hold for so tight an orbit.", "The remaining notes are on the crystal's structure and ground state.", "Learned potentials relaxed some other structures of this formula and put them higher, and DFT didn't calculate them, so one may still be lower."], "on_the_method": {"known_error": "This sort of defect wasn't checked systematically, but donors' levels deeper than 0.1 eV were 0.4 eV from measured ones on average, and anion vacancies' 0.6 eV; formation energies were 0.5 eV off for Schottky and Frenkel pairs, nearly all in halides, and a like calculation of neutral oxygen vacancies was 0.8 eV off."}}, "run_times": {"this_property": ["Our DFT code, r²SCAN single point (48 atoms, 16 k-points): 8 s on 16 vCPUs (AMD EPYC).", "Our DFT code, HSE06 single point (48 atoms, 20 k-points): 4.3 min on 32 vCPUs (Intel Xeon).", "Our DFT code, r²SCAN single point with band energies (48 atoms, 30 k-points, bands at 4 k-points): 14 s on 16 vCPUs (AMD EPYC).", "Our DFT code, r²SCAN DFPT Γ-point phonons, permittivity and Born charges with their ground state (48 atoms, 30 k-points, further k-points of its own for the field's response): 4.4 min on 16 vCPUs (AMD EPYC).", "pydefect, finite-size charge corrections, 12 runs: 2 to 3 s each on 4 vCPUs (AMD EPYC), summing to 34 s.", "Its runs, timed or not, include those on the perfect crystal, and any on an element, but not those behind its hull of competing phases."]}}